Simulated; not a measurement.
{"formula": "CaMnAgP", "space_group": "P4/nmm", "property": "altermagnetism and spin splitting", "method": {"name": "r²SCAN", "program": "dft", "known_error": "Its classing of a given order agreed with a second analysis for all 137 antiferromagnets in our tests, so it is as sure as the calculated order and structure."}, "notes": ["In the calculated order, spins are opposed in all of the Mn–Mn pairs at 2.74 Å and in none at 3.88 Å. The real crystal's pattern can be another.", "The remaining notes are on the crystal's structure and ground state.", "r²SCAN can give a metal moments that are too large, or that the real one lacks, and can choose the wrong order."], "structure": {"origin_choice": 2, "cell": {"a": 3.875, "c": 10.659}, "sites": [["Ca", "2c", 0.25, 0.25, 0.2583], ["Mn", "2a", 0.75, 0.25, 0], ["Ag", "2b", 0.75, 0.25, 0.5], ["P", "2c", 0.25, 0.25, 0.8635]], "relaxed_in": "r²SCAN", "starting_structure": "a calculated one from the Alexandria database"}, "values": {"is_altermagnet": false, "largest_spin_moment_within_a_sphere_μB": 3.45}, "ground_state": {"method": "r²SCAN", "program": "dft", "energy_above_hull_meV_per_atom": 82, "magnetic_order": "antiferromagnetic"}, "notes_on_the_results": {"notes": ["It isn't an altermagnet, since a translation takes one spin's atoms to the other's, which makes the two spins' bands the same at every k-point. None of the orders that were searched is one."]}}